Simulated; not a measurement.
{"formula": "Ti2FePtSb2", "space_group": "I-42d", "property": "lattice thermal conductivity", "of": {"temperature_K": 300}, "method": {"name": "the phonons' Boltzmann equation with three-phonon, four-phonon and isotope scattering, and wave-like tunnelling between branches, on forces from r²SCAN", "program": "The DFT code, phono3py 4.13 and FourPhonon 1.3, with our own scripts for the force constants", "known_error": "In our test of r²SCAN near 300 K on 44 crystals that are bonded in three dimensions, it lay typically 13% above single crystals' measured values and 50% above polycrystals', and one in ten was off by a factor of 2."}, "notes": ["The conductivity is a mean over directions, for the perfect lattice as it is at 0 K, whether or not that survives to this temperature.", "The force constants were fitted to the forces in 118 randomly displaced supercells, with Born charges found by perturbation theory with r²SCAN.", "The strongest bonds set the cubic forces' share, which says little of a loosely held atom.", "The carriers' medians are weighted by the heat that each mode carries, and that of the free path needn't be the product of the other two. These medians follow whichever modes still carry the heat, so more scattering can raise them.", "Branches are counted from the lowest at each wavevector.", "The phonons' mesh has 810 wavevectors, and a listed mode's share of the heat is that of all its equivalent wavevectors together. The modes nearest Γ also stand for the longer waves that the mesh misses, so their shares, and those of the lowest frequencies, depend on the mesh.", "Tunnelling between branches is in the conductivity, and is left out of the shares of the heat and of the medians.", "The grains' walls are taken to scatter every phonon. The values by axis within one grain include tunnelling.", "The crystal is taken as perfectly ordered, and any mixing of its elements on one kind of site, as in a solid solution, would usually lower the conductivity, and greatly if their masses differ widely.", "Wavevectors q are in the reciprocal axes of the conventional cell.", "The values leave out spin–orbit coupling."], "caution": "The crystal's structure or ground state is in some doubt; see the notes after the results.", "structure": {"cell": {"a": 6.056, "c": 11.966}, "sites": [["Ti", "8d", 0.2374, 0.25, 0.125], ["Fe", "4a", 0, 0, 0], ["Pt", "4b", 0, 0, 0.5], ["Sb", "8d", 0.769, 0.25, 0.125]], "relaxed_in": "r²SCAN", "starting_structure": "a calculated one from the Open Quantum Materials Database"}, "values": {"conductivity_W_per_m_K": 10, "conductivity_by_axis_W_per_m_K": {"a": 10, "b": 10, "c": 9.7}, "isotopically_pure_conductivity_W_per_m_K": 10, "conductivity_in_100_nm_grains_W_per_m_K": 5.4, "conductivity_by_axis_within_one_100_nm_grain_W_per_m_K": {"a": 5.4, "b": 5.4, "c": 5.3}, "frequency_below_which_heat_is_carried_in_100_nm_grains_cm-1": {"50%": 71, "90%": 176}, "percent_of_heat_by_the_lowest_three_branches_in_100_nm_grains": 68, "lattice_thermal_diffusivity_mm2_per_s": 4.8, "isochoric_heat_capacity_MJ_per_m3_K": 2.09, "heat_carriers": {"median_free_path_nm": 88, "median_speed_km_per_s": 2.6, "median_lifetime_ps": 28, "percent_of_heat_capacity_that_carries_half_the_heat": 0.97}, "frequency_below_which_heat_is_carried_cm-1": {"50%": 56, "90%": 138}, "percent_of_heat_by_frequency_cm-1": {"0 to 20": 6, "20 to 40": 23, "40 to 60": 25, "60 to 80": 22, "80 to 100": 9, "100 to 120": 3, "120 to 140": 3, "140 to 160": 2, "160 to 180": 3, "180 to 200": 1, "over 200": 4}, "percent_of_heat_by_branch": {"1": 26, "2": 26, "3": 30, "4": 2, "5": 1, "6": 1, "7 to 36": 14}, "modes_that_carry_the_most_heat": [{"branch": 3, "at": "q = (1/9, 0, 1/5)", "equivalent_wavevectors": 8, "frequency_cm-1": 43, "speed_km_per_s": 4.9, "lifetime_ps": 66, "percent_of_heat": 4.8}, {"branch": 3, "at": "q = (1/9, 0, 0)", "equivalent_wavevectors": 4, "frequency_cm-1": 32, "speed_km_per_s": 5.2, "lifetime_ps": 94, "percent_of_heat": 4.5}, {"branch": 3, "at": "q = (1/9, 1/9, 1/5)", "equivalent_wavevectors": 8, "frequency_cm-1": 53, "speed_km_per_s": 4.8, "lifetime_ps": 48, "percent_of_heat": 3.0}, {"branch": 1, "at": "q = (1/9, 0, 0)", "equivalent_wavevectors": 4, "frequency_cm-1": 16, "speed_km_per_s": 2.6, "lifetime_ps": 200, "percent_of_heat": 2.5}, {"branch": 3, "at": "q = (2/9, 1/9, 1/5)", "equivalent_wavevectors": 16, "frequency_cm-1": 73, "speed_km_per_s": 4.1, "lifetime_ps": 28, "percent_of_heat": 2.1}, {"branch": 1, "at": "q = (1/9, 0, 1/5)", "equivalent_wavevectors": 8, "frequency_cm-1": 23, "speed_km_per_s": 2.8, "lifetime_ps": 88, "percent_of_heat": 2.0}, {"branch": 3, "at": "q = (1/9, 1/9, 0)", "equivalent_wavevectors": 4, "frequency_cm-1": 44, "speed_km_per_s": 4.9, "lifetime_ps": 55, "percent_of_heat": 2.0}, {"branch": 2, "at": "q = (1/9, 0, 0)", "equivalent_wavevectors": 4, "frequency_cm-1": 17, "speed_km_per_s": 2.7, "lifetime_ps": 140, "percent_of_heat": 1.9}], "heat_capacity_weighted_anharmonic_linewidth_percent_of_frequency": 0.53, "cubic_forces_at_classical_thermal_displacements_percent_of_harmonic": 13, "four_phonon_percent_of_heat_carrying_phonons_scattering": 3, "tunnelling_percent_of_conductivity": 2}, "ground_state": {"method": "r²SCAN", "program": "dft", "energy_above_hull_meV_per_atom": 0, "magnetic_order": "none"}, "notes_on_the_results": {"notes": ["The conductivity would be 3% higher without four-phonon scattering, and unchanged in the relaxation-time approximation.", "Our own correction for the longest sound waves, which phono3py's mesh samples poorly, gives 12% of the conductivity.", "By the fitted force constants, the lowest optical mode at Γ is 100 cm⁻¹, moving the atoms mostly perpendicular to c, with 51% of its kinetic energy on Pt and 39% on Sb; and the lowest mode of the waves that double the cell, at the zone-boundary point q = (0, 0, 1), is 63 cm⁻¹, moving the atoms mostly perpendicular to c, with 42% of its kinetic energy on Sb, 33% on Pt and 16% on Ti. A mode can be low because its atoms are heavy, so these shares needn't show which atom is held most loosely.", "A separate calculation of its harmonic spectrum, by frozen waves, found no imaginary mode at its own wavevectors.", "The remaining notes are on the crystal's structure and ground state.", "Without spin–orbit coupling, a narrow gap in r²SCAN of a compound of Sb, Te, Hg or Tl can be too wide as well as too narrow."]}, "run_times": {"this_property": ["Drawing of randomly displaced supercells: 2 s on 4 vCPUs (AMD EPYC).", "r²SCAN single point, 112 runs: from 12 s (36 atoms, 12 k-points) to 44 s (60 atoms, 16 k-points) on 16 vCPUs (AMD EPYC), summing to 40 min.", "r²SCAN single point, 10 runs (36 atoms, 9 k-points): 30 to 50 s each on 4 vCPUs (AMD EPYC), summing to 6.5 min.", "r²SCAN DFPT permittivity and Born charges with their ground state (12 atoms, 5×5×5 k-mesh, further k-points of its own for the field's response): 31 s on 16 vCPUs (AMD EPYC).", "phono3py and FourPhonon, phonon Boltzmann transport with three-phonon scattering and randomly sampled four-phonon processes, after a fit of force constants to given forces (12 atoms, 810 three-phonon q-points): 4.3 min on 16 vCPUs (AMD EPYC).", "Together these used 12 vCPU-hours."]}}